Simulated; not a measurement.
{"formula": "La2YCu6", "space_group": "P6/mmm", "property": "orbital make-up of the electronic states", "method": {"name": "r²SCAN, with Löwdin's projections of the states", "program": "our DFT code", "known_error": "In our tests on 61 crystals, our DFT code and VASP agreed within 0.05 eV on a centre and 1 point on a share nine times in ten, but another choice of orbitals often changes a share by 10 to 60% of itself, and typically moves a centre by 0.1 eV, or by 0.3 for an early metal's d and 0.7 for a metal's p."}, "notes": ["Our DFT code projects the states on free atoms' orbitals, made orthogonal by Löwdin's method, and our own script averages over energy, so counts and shares are approximate.", "A shell's centre is the mean energy of the middle 80% of its filled states, over all its element's atoms, and its marks are the means around their 10% and 90% points. Its count includes its share of the bonds, so a formally empty shell has one too.", "Energies are from the Fermi level, and states are counted down to −12 eV, or −17 for La 5d and Y 4d. A shell may have gaps between its marks, so its centre is a mean and needn't be a level. Weight in a distant band can pull a mark far out, and the centre too.", "Densities of states are of both spins, and are converged to about 5%, except beside narrow peaks and in dips. Those at the Fermi level are averaged over about 0.1 eV, so beside a steep edge they take in its tail.", "The rest of the states lies in shells that aren't named, such as most elements' outer s, or in no orbital, as between the atoms. Most metals' empty p shells aren't projected on, so their neighbours' counts and shares take in part of that weight.", "The d shells of La and Y are wide enough to take in part of the neighbours' states, so their weight in the filled states and at the Fermi level can be too high.", "The f shell of La is empty in the free atom, so its count is mixed in from other states, and its weight in the filled states and at the Fermi level depends much on the projection."], "structure": {"cell": {"a": 7.4, "c": 3.751}, "sites": [["La", "2c", "1/3", "2/3", 0], ["Y", "1a", 0, 0, 0], ["Cu", "6k", 0.3294, 0, 0.5]], "relaxed_in": "r²SCAN", "starting_structure": "a calculated one from the Alexandria database"}, "values": {"filled_shells": {"La 5d": {"electrons_per_atom": 2.5, "centre_eV": -2.32, "lower_mark_eV": -4.8, "upper_mark_eV": -0.2}, "La 4f": {"electrons_per_atom": 0.2, "centre_eV": -1.93, "lower_mark_eV": -3.9, "upper_mark_eV": -0.1}, "Y 4d": {"electrons_per_atom": 2.1, "centre_eV": -2.25, "lower_mark_eV": -4.6, "upper_mark_eV": -0.2}, "Cu 3d": {"electrons_per_atom": 9.7, "centre_eV": -3.21, "lower_mark_eV": -3.9, "upper_mark_eV": -2.4}}, "states_at_the_fermi_level_per_eV_per_atom": 0.62, "mean_states_per_eV_per_atom_in_ranges_from_the_fermi_level": {"−1.5 to 0 eV": 0.45, "−0.3 to 0 eV": 0.62, "0 to 0.3 eV": 0.63, "0 to 1.5 eV": 0.85}, "shares_at_the_fermi_level_percent": {"La 5d": 38, "Y 4d": 16, "Cu 3d": 8, "La 4f": 5, "the rest": 33}, "states_at_the_fermi_level_per_eV_per_atom_of_its_element": {"La 5d": 1.07, "La 4f": 0.13, "Y 4d": 0.92, "Cu 3d": 0.074}}, "ground_state": {"method": "r²SCAN", "program": "our DFT code", "energy_above_hull_meV_per_atom": 15, "magnetic_order": "none"}, "notes_on_the_results": {"notes": ["Within 1.5 eV of the Fermi level the density of states, per eV and atom and averaged over about 0.1 eV, is highest (1.17) at +1.05 eV. Within 1.5 eV of the Fermi level it is lowest (0.29) at −0.85 eV."]}, "run_times": {"this_property": ["Our DFT code, r²SCAN single point with density of states (9 atoms, 360 k-points, 1,800-point k-mesh for the density of states): 17 s on 16 vCPUs (AMD EPYC)."]}}